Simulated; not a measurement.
{"material": "AgZn on O-terminated diamond(001)", "family": "contacts to diamond", "design": {"semiconductor": "diamond", "face": "(001)", "contact": "AgZn", "termination": "O"}, "name": "AgZn on O-terminated diamond(001)", "semiconductor": "diamond", "semiconductor_face": "(001)", "contact": "AgZn", "contact_structure": "relaxed from COD 9008800", "contact_space_group": "Pm-3m", "spin": "none, so any magnetic order is left out", "terminating_element": "O", "segregated_element": null, "method": "Periodic cells of alternating semiconductor and contact, each with two interfaces and its own orientation of the contact, which takes the strain. The learned potential PET-MAD chose each cell's endings and arrangement. Our DFT code then relaxed all but the semiconductor's middle in r²SCAN (PAW, 480 eV). A barrier joins r²SCAN's Fermi level to the bulk's HSE06 band edges through the electrostatic potential in that middle, with spin–orbit coupling in the valence edge. It and the interface energy are means of the cell's two interfaces. The interface energy is against the bulk semiconductor and the strained contact, whose strain energy is the learned potential's, at the chemical potentials given, which are in the middle of any range that is left free, and against the pure element for any added atoms. That with no reservoir has each cell at the potentials that favour it least, of those that the two crystals allow. A relaxation has settled once its forces are under 0.12 eV/Å and the next step promises under 0.03 eV, or once they are under 0.35 eV/Å and two steps have gained under 0.03 eV.", "check_against_measurements": {"summary": "This method failed its comparison with measurements on such contacts. Against published hole barriers of 38 contacts on bare or terminated diamond, it was 0.62 eV off (root mean square), and 0.31 eV too high on average. The difference between two contacts or terminations was 0.66 eV off, which ties with the 0.67 eV of predicting none. Compounds and interface energies are unchecked. That comparison came before terminated faces were made to keep their order, and a rerun of most of those cases was no better. The calculated gap is 5.30 eV, against a measured 5.47 (as quoted by Baumann and Nemanich, Journal of Applied Physics 83, 2072, 1998). So these values are this method's, and aren't known to be a real contact's.", "properties": {}}, "notes": ["with one cell, the barrier is that of the arrangement found, and another search could give a different one", "the interface energy includes the added atoms' binding, against their own gas or crystal, so it can be negative", "every interface is clean and at 0 K; the search lets the outer 3 to 4 Å of each crystal mix, which for a reactive metal can take up most or all of the contact, as that may be only 11 Å thick", "the search is short and can miss the lowest arrangement, and the barriers have no image lowering or band bending", "the k-mesh is shifted to leave out the zone's centre, so states at a band's very edge aren't sampled; a negative barrier means that the Fermi level lies in the band, and its size is rough", "VASP supplied the band edges' small steps from the k-mesh to the true extrema, and the spin–orbit shift", "each face has one terminating atom for each of its outer atoms, and the search favoured arrangements that keep that layer on it under the contact"], "caution": "Some of these results are doubtful; see the notes after them.", "electron_barrier_eV": 4.04, "hole_barrier_eV": 1.25, "hse06_band_gap_eV": 5.3, "interface_energy_J_per_m2": -2.19, "interface_energy_with_no_reservoir_J_per_m2": -2.17, "values_are": "means over the cells", "cells_without_a_result": 0, "barrier_standard_error_eV": 0.94, "barrier_standard_error_is": "from the difference between a cell's two interfaces", "chemical_potentials_against_the_elements_eV": {"C": 0.0, "Ag": -0.03, "Zn": -0.03}, "cells": [{"contact_face": "(100)", "contact_strains_percent": [1.4, 1.4], "area_angstrom2": 50.7, "formula": "C152Ag20O16Zn25", "electron_barrier_eV": 4.04, "hole_barrier_eV": 1.25, "interface_energy_J_per_m2": -2.19, "rough_electron_barriers_at_the_semiconductors_upper_and_lower_faces_from_the_field_in_its_middle_eV": [3.1, 4.98], "k_mesh": [4, 4, 1], "largest_force_eV_per_angstrom": 0.249, "relaxation_settled": true, "thickest_mixed_layer_angstrom": 0.0, "contact_atoms": 45, "contact_atoms_over_3.6_angstrom_from_the_semiconductors": 35, "structure_from_the_learned_potential": {"lattice_angstrom": [[5.035, 5.035, 0.0], [-5.035, 5.035, 0.0], [-0.982, 1.56, 33.829]], "species": ["Zn", "Zn", "Zn", "Zn", "Zn", "Ag", "Ag", "Ag", "Ag", "Ag", "Zn", "Zn", "Zn", "Zn", "Zn", "O", "O", "O", "O", "O", "O", "O", "O", "C", "C", "C", "C", "C", "C", "C", "C", "C", "C", "C", "C", "C", "C", "C", "C", "C", "C", "C", "C", "C", "C", "C", "C", "C", "C", "C", "C", "C", "C", "C", "C", "C", "C", "C", "C", "C", "C", "C", "C", "C", "C", "C", "C", "C", "C", "C", "C", "C", "C", "C", "C", "C", "C", "C", "C", "C", "C", "C", "C", "C", "C", "C", "C", "C", "C", "C", "C", "C", "C", "C", "C", "C", "C", "C", "C", "C", "C", "C", "C", "C", "C", "C", "C", "C", "C", "C", "C", "C", "C", "C", "C", "C", "C", "C", "C", "C", "C", "C", "C", "C", "C", "C", "C", "C", "C", "C", "C", "C", "C", "C", "C", "C", "C", "C", "C", "C", "C", "C", "C", "C", "C", "C", "C", "C", "C", "C", "C", "C", "C", "C", "C", "C", "C", "C", "C", "C", "C", "C", "C", "C", "C", "C", "C", "C", "C", "C", "C", "C", "C", "C", "C", "O", "O", "O", "O", "O", "O", "O", "O", "Zn", "Zn", "Zn", "Zn", "Zn", "Ag", "Ag", "Ag", "Ag", "Ag", "Zn", "Zn", "Zn", "Zn", "Zn", "Ag", "Ag", "Ag", "Ag", "Ag", "Zn", "Zn", "Zn", "Zn", "Zn", "Ag", "Ag", "Ag", "Ag", "Ag"], "cartesian_positions_angstrom": [[3.313, 6.453, -13.107], [0.382, 7.442, -12.973], [2.389, 3.247, -12.904], [-0.79, 4.396, -12.852], [-3.503, 5.482, -12.701], [1.406, 5.297, -11.644], [4.364, 4.519, -11.536], [0.148, 2.379, -11.405], [-2.714, 3.216, -11.36], [-1.424, 6.544, -11.285], [-3.589, 6.153, -9.48], [0.984, 6.45, -9.45], [3.756, 6.276, -9.28], [-1.182, 3.919, -9.237], [-1.346, 8.654, -9.207], [2.411, 7.551, -8.43], [-4.963, 5.02, -8.416], [2.376, 2.489, -8.407], [0.095, 5.061, -8.386], [2.522, 5.036, -8.373], [-0.065, 2.511, -8.346], [-2.48, 5.029, -8.349], [-0.075, 7.547, -8.3], [0.445, 5.042, -7.086], [2.062, 2.505, -7.095], [2.073, 7.545, -7.09], [-4.606, 5.034, -7.086], [-2.929, 5.029, -7.075], [2.112, 5.03, -7.066], [0.395, 2.517, -7.061], [0.404, 7.564, -7.044], [2.434, 3.766, -6.259], [0.08, 3.78, -6.252], [2.442, 6.292, -6.247], [-2.606, 6.29, -6.24], [0.084, 8.82, -6.231], [-2.601, 3.767, -6.261], [0.075, 1.256, -6.243], [0.094, 6.296, -6.233], [-1.252, 6.29, -5.425], [-1.26, 3.777, -5.427], [3.776, 6.29, -5.416], [-1.264, 8.804, -5.421], [1.26, 3.774, -5.281], [1.256, 1.254, -5.269], [1.267, 8.813, -5.266], [1.265, 6.292, -5.269], [-1.257, 2.518, -4.498], [-1.265, 5.033, -4.497], [-1.26, 7.547, -4.496], [3.774, 5.029, -4.498], [1.258, 2.514, -4.418], [1.26, 7.552, -4.41], [-3.775, 5.035, -4.405], [1.26, 5.031, -4.418], [0.0, 0.0, -3.561], [0.0, 2.518, -3.561], [-2.518, 2.518, -3.561], [-2.518, 5.036, -3.561], [2.518, 2.518, -3.561], [2.518, 5.036, -3.561], [0.0, 5.036, -3.561], [0.0, 7.553, -3.561], [0.0, 1.259, -2.67], [0.0, 3.777, -2.67], [-2.518, 3.777, -2.67], [-2.518, 6.294, -2.67], [2.518, 3.777, -2.67], [2.518, 6.294, -2.67], [0.0, 6.294, -2.67], [0.0, 8.812, -2.67], [-3.777, 3.777, -1.78], [1.259, 1.259, -1.78], [-1.259, 1.259, -1.78], [-1.259, 3.777, -1.78], [-1.259, 6.294, -1.78], [3.777, 3.777, -1.78], [1.259, 3.777, -1.78], [1.259, 6.294, -1.78], [-3.777, 5.036, -0.89], [1.259, 2.518, -0.89], [-1.259, 2.518, -0.89], [-1.259, 5.036, -0.89], [-1.259, 7.553, -0.89], [3.777, 5.036, -0.89], [1.259, 5.036, -0.89], [1.259, 7.553, -0.89], [-2.518, 2.518, 0.0], [-2.518, 5.036, 0.0], [0.0, 0.0, 0.0], [0.0, 2.518, 0.0], [0.0, 5.036, 0.0], [0.0, 7.553, 0.0], [2.518, 2.518, 0.0], [2.518, 5.036, 0.0], [-2.518, 3.777, 0.89], [-2.518, 6.294, 0.89], [0.0, 1.259, 0.89], [0.0, 3.777, 0.89], [0.0, 6.294, 0.89], [0.0, 8.812, 0.89], [2.518, 3.777, 0.89], [2.518, 6.294, 0.89], [-1.259, 1.259, 1.78], [-1.259, 3.777, 1.78], [-3.777, 3.777, 1.78], [1.259, 1.259, 1.78], [1.259, 3.777, 1.78], [1.259, 6.294, 1.78], [-1.259, 6.294, 1.78], [3.777, 3.777, 1.78], [-1.259, 2.518, 2.67], [-1.259, 5.036, 2.67], [-3.777, 5.036, 2.67], [1.259, 2.518, 2.67], [1.259, 5.036, 2.67], [1.259, 7.553, 2.67], [-1.259, 7.553, 2.67], [3.777, 5.036, 2.67], [0.0, 0.0, 3.561], [0.0, 2.518, 3.561], [-2.518, 2.518, 3.561], [-2.518, 5.036, 3.561], [2.518, 2.518, 3.561], [2.518, 5.036, 3.561], [0.0, 5.036, 3.561], [0.0, 7.553, 3.561], [0.008, 8.82, 4.44], [-0.005, 6.289, 4.446], [2.523, 3.78, 4.444], [2.515, 6.286, 4.447], [-0.004, 1.251, 4.444], [-2.518, 6.289, 4.448], [-2.516, 3.786, 4.453], [0.002, 3.784, 4.451], [3.774, 6.283, 5.331], [3.784, 3.778, 5.329], [1.257, 6.281, 5.33], [-1.262, 6.286, 5.336], [-3.783, 6.292, 5.33], [-1.254, 3.778, 5.334], [-3.775, 3.782, 5.33], [1.264, 3.779, 5.333], [-1.262, 2.516, 6.187], [-1.256, 7.552, 6.199], [1.266, 7.551, 6.2], [1.26, 2.513, 6.205], [1.258, 5.03, 6.242], [-3.773, 5.031, 6.24], [3.78, 5.03, 6.254], [-1.254, 5.034, 6.262], [-0.028, 2.508, 7.061], [-2.49, 2.521, 7.073], [-2.501, 7.556, 7.065], [-0.011, 7.554, 7.075], [2.492, 5.028, 7.148], [-5.005, 5.026, 7.148], [0.031, 5.038, 7.156], [-2.539, 5.04, 7.158], [-0.005, 3.729, 7.996], [2.517, 6.329, 8.007], [-2.523, 6.344, 8.003], [2.494, 3.732, 8.011], [0.008, 1.289, 8.008], [0.005, 8.769, 8.013], [0.018, 6.339, 8.016], [-2.534, 3.741, 8.016], [-1.271, 8.775, 8.816], [3.777, 6.304, 8.834], [-1.248, 6.348, 8.822], [-1.265, 3.763, 8.827], [1.265, 1.674, 8.86], [1.238, 3.342, 8.864], [1.249, 8.398, 8.875], [1.275, 6.714, 8.887], [-1.239, 5.062, 9.643], [3.761, 5.0, 9.66], [-1.261, 2.512, 9.697], [-1.255, 7.566, 9.689], [1.226, 1.241, 10.148], [1.144, 3.714, 10.159], [1.298, 6.337, 10.188], [-3.772, 3.801, 10.184], [-2.463, 5.358, 11.251], [2.035, 4.908, 11.325], [0.346, 2.387, 11.492], [2.257, 7.621, 11.505], [-0.269, 8.945, 11.575], [2.638, 2.888, 13.04], [-0.938, 4.066, 13.058], [3.569, 5.971, 13.113], [0.325, 6.867, 13.234], [-3.716, 5.002, 13.433], [1.402, 4.842, 14.529], [0.404, 2.182, 14.556], [-2.678, 2.87, 14.747], [-1.646, 6.007, 14.796], [-0.625, 8.905, 14.814], [2.347, 2.964, 16.25], [-3.684, 4.982, 16.288], [0.438, 6.875, 16.312], [-0.625, 3.982, 16.228], [3.406, 5.949, 16.195], [-0.652, 8.965, 17.779], [-1.659, 5.942, 17.762], [-2.62, 2.944, 17.811], [1.438, 4.908, 17.851], [0.344, 1.996, 17.764], [2.419, 2.884, 19.339], [-3.702, 5.036, 19.29], [0.328, 6.901, 19.292], [-0.617, 3.957, 19.37], [3.461, 5.983, 19.349]]}, "structure_relaxed_in_r2scan": {"lattice_angstrom": [[5.035, 5.035, 0.0], [-5.035, 5.035, 0.0], [-1.06, 1.527, 33.666]], "species": ["Zn", "Zn", "Zn", "Zn", "Zn", "Ag", "Ag", "Ag", "Ag", "Ag", "Zn", "Zn", "Zn", "Zn", "Zn", "O", "O", "O", "O", "O", "O", "O", "O", "C", "C", "C", "C", "C", "C", "C", "C", "C", "C", "C", "C", "C", "C", "C", "C", "C", "C", "C", "C", "C", "C", "C", "C", "C", "C", "C", "C", "C", "C", "C", "C", "C", "C", "C", "C", "C", "C", "C", "C", "C", "C", "C", "C", "C", "C", "C", "C", "C", "C", "C", "C", "C", "C", "C", "C", "C", "C", "C", "C", "C", "C", "C", "C", "C", "C", "C", "C", "C", "C", "C", "C", "C", "C", "C", "C", "C", "C", "C", "C", "C", "C", "C", "C", "C", "C", "C", "C", "C", "C", "C", "C", "C", "C", "C", "C", "C", "C", "C", "C", "C", "C", "C", "C", "C", "C", "C", "C", "C", "C", "C", "C", "C", "C", "C", "C", "C", "C", "C", "C", "C", "C", "C", "C", "C", "C", "C", "C", "C", "C", "C", "C", "C", "C", "C", "C", "C", "C", "C", "C", "C", "C", "C", "C", "C", "C", "C", "C", "C", "C", "C", "C", "O", "O", "O", "O", "O", "O", "O", "O", "Zn", "Zn", "Zn", "Zn", "Zn", "Ag", "Ag", "Ag", "Ag", "Ag", "Zn", "Zn", "Zn", "Zn", "Zn", "Ag", "Ag", "Ag", "Ag", "Ag", "Zn", "Zn", "Zn", "Zn", "Zn", "Ag", "Ag", "Ag", "Ag", "Ag"], "cartesian_positions_angstrom": [[3.368, 6.492, -13.084], [0.465, 7.436, -12.932], [2.496, 3.211, -12.759], [-0.681, 4.449, -12.775], [-3.336, 5.562, -12.5], [1.554, 5.293, -11.567], [4.472, 4.562, -11.485], [0.18, 2.441, -11.355], [-2.662, 3.236, -11.333], [-1.208, 6.554, -11.146], [-3.578, 6.091, -9.531], [0.995, 6.49, -9.444], [3.753, 6.291, -9.301], [-1.159, 3.929, -9.237], [-1.374, 8.657, -9.2], [2.419, 7.556, -8.412], [-4.975, 5.031, -8.404], [2.373, 2.457, -8.423], [0.084, 5.091, -8.382], [2.515, 5.038, -8.38], [-0.06, 2.513, -8.344], [-2.482, 5.022, -8.344], [-0.085, 7.566, -8.287], [0.453, 5.045, -7.086], [2.049, 2.502, -7.108], [2.063, 7.555, -7.08], [-4.594, 5.032, -7.082], [-2.943, 5.027, -7.073], [2.099, 5.035, -7.074], [0.406, 2.518, -7.065], [0.413, 7.565, -7.04], [2.436, 3.768, -6.261], [0.076, 3.782, -6.245], [2.44, 6.295, -6.244], [-2.6, 6.291, -6.241], [0.081, 8.819, -6.226], [-2.598, 3.774, -6.244], [0.076, 1.256, -6.238], [0.083, 6.296, -6.223], [-1.258, 6.296, -5.426], [-1.26, 3.777, -5.427], [3.776, 6.291, -5.429], [-1.263, 8.812, -5.432], [1.26, 3.775, -5.272], [1.259, 1.257, -5.264], [1.263, 8.815, -5.257], [1.261, 6.294, -5.259], [-1.258, 2.514, -4.497], [-1.262, 5.036, -4.496], [-1.26, 7.556, -4.497], [3.772, 5.034, -4.497], [1.258, 2.517, -4.411], [1.26, 7.553, -4.405], [-3.775, 5.036, -4.405], [1.262, 5.034, -4.41], [0.0, 0.0, -3.561], [0.0, 2.518, -3.561], [-2.518, 2.518, -3.561], [-2.518, 5.036, -3.561], [2.518, 2.518, -3.561], [2.518, 5.036, -3.561], [0.0, 5.036, -3.561], [0.0, 7.553, -3.561], [0.0, 1.259, -2.67], [0.0, 3.777, -2.67], [-2.518, 3.777, -2.67], [-2.518, 6.294, -2.67], [2.518, 3.777, -2.67], [2.518, 6.294, -2.67], [0.0, 6.294, -2.67], [0.0, 8.812, -2.67], [-3.777, 3.777, -1.78], [1.259, 1.259, -1.78], [-1.259, 1.259, -1.78], [-1.259, 3.777, -1.78], [-1.259, 6.294, -1.78], [3.777, 3.777, -1.78], [1.259, 3.777, -1.78], [1.259, 6.294, -1.78], [-3.777, 5.036, -0.89], [1.259, 2.518, -0.89], [-1.259, 2.518, -0.89], [-1.259, 5.036, -0.89], [-1.259, 7.553, -0.89], [3.777, 5.036, -0.89], [1.259, 5.036, -0.89], [1.259, 7.553, -0.89], [-2.518, 2.518, 0.0], [-2.518, 5.036, 0.0], [0.0, 0.0, 0.0], [0.0, 2.518, 0.0], [0.0, 5.036, 0.0], [0.0, 7.553, 0.0], [2.518, 2.518, 0.0], [2.518, 5.036, 0.0], [-2.518, 3.777, 0.89], [-2.518, 6.294, 0.89], [0.0, 1.259, 0.89], [0.0, 3.777, 0.89], [0.0, 6.294, 0.89], [0.0, 8.812, 0.89], [2.518, 3.777, 0.89], [2.518, 6.294, 0.89], [-1.259, 1.259, 1.78], [-1.259, 3.777, 1.78], [-3.777, 3.777, 1.78], [1.259, 1.259, 1.78], [1.259, 3.777, 1.78], [1.259, 6.294, 1.78], [-1.259, 6.294, 1.78], [3.777, 3.777, 1.78], [-1.259, 2.518, 2.67], [-1.259, 5.036, 2.67], [-3.777, 5.036, 2.67], [1.259, 2.518, 2.67], [1.259, 5.036, 2.67], [1.259, 7.553, 2.67], [-1.259, 7.553, 2.67], [3.777, 5.036, 2.67], [0.0, 0.0, 3.561], [0.0, 2.518, 3.561], [-2.518, 2.518, 3.561], [-2.518, 5.036, 3.561], [2.518, 2.518, 3.561], [2.518, 5.036, 3.561], [0.0, 5.036, 3.561], [0.0, 7.553, 3.561], [0.001, 8.818, 4.45], [-0.004, 6.289, 4.451], [2.517, 3.782, 4.45], [2.518, 6.289, 4.451], [-0.001, 1.253, 4.45], [-2.52, 6.289, 4.45], [-2.514, 3.783, 4.449], [0.003, 3.783, 4.451], [3.776, 6.285, 5.34], [3.777, 3.782, 5.339], [1.258, 6.291, 5.34], [-1.262, 6.287, 5.34], [-3.779, 6.287, 5.343], [-1.256, 3.785, 5.338], [-3.773, 3.78, 5.338], [1.259, 3.78, 5.343], [-1.263, 2.518, 6.195], [-1.256, 7.554, 6.199], [1.261, 7.554, 6.216], [1.258, 2.516, 6.214], [1.259, 5.037, 6.248], [-3.776, 5.031, 6.25], [3.773, 5.032, 6.259], [-1.254, 5.036, 6.261], [-0.03, 2.513, 7.074], [-2.493, 2.52, 7.085], [-2.495, 7.555, 7.076], [-0.018, 7.554, 7.082], [2.489, 5.032, 7.164], [-5.013, 5.034, 7.156], [0.028, 5.032, 7.162], [-2.537, 5.042, 7.159], [0.0, 3.73, 8.016], [2.513, 6.331, 8.019], [-2.519, 6.342, 8.015], [2.505, 3.734, 8.025], [0.009, 1.294, 8.015], [0.011, 8.774, 8.017], [0.019, 6.335, 8.021], [-2.534, 3.745, 8.025], [-1.263, 8.788, 8.832], [3.778, 6.291, 8.84], [-1.244, 6.34, 8.833], [-1.263, 3.754, 8.837], [1.265, 1.665, 8.873], [1.243, 3.35, 8.894], [1.25, 8.402, 8.896], [1.272, 6.707, 8.907], [-1.229, 5.061, 9.655], [3.761, 5.011, 9.664], [-1.254, 2.514, 9.702], [-1.258, 7.563, 9.693], [1.247, 1.226, 10.151], [1.165, 3.695, 10.194], [1.296, 6.34, 10.199], [-3.78, 3.79, 10.196], [-2.397, 5.423, 11.294], [1.699, 4.947, 11.559], [0.374, 2.298, 11.575], [2.279, 7.665, 11.529], [-0.31, 9.046, 11.607], [2.65, 2.816, 13.048], [-0.904, 4.077, 13.044], [3.549, 5.965, 13.105], [0.371, 6.861, 13.247], [-3.712, 5.027, 13.4], [1.387, 4.794, 14.486], [0.406, 2.147, 14.563], [-2.684, 2.915, 14.741], [-1.623, 5.976, 14.804], [-0.592, 8.879, 14.787], [2.389, 2.938, 16.228], [-3.676, 4.994, 16.254], [0.437, 6.863, 16.299], [-0.61, 3.959, 16.176], [3.374, 5.919, 16.092], [-0.624, 8.957, 17.762], [-1.654, 5.868, 17.77], [-2.618, 2.978, 17.768], [1.478, 4.895, 17.798], [0.304, 1.981, 17.687], [2.426, 2.873, 19.276], [-3.722, 5.108, 19.301], [0.33, 6.84, 19.252], [-0.571, 3.898, 19.354], [3.451, 5.981, 19.294]]}}], "notes_on_the_results": {"notes": ["at hole barriers under 0.59 eV the Fermi level is inside r²SCAN's own valence band, whose holes may hold the barrier up"]}, "run_times": ["structure search with the learned potential PET-MAD (213 atoms): 1,099 s on 16 vCPUs (AMD EPYC).", "r²SCAN relaxation in our DFT code (213 atoms): 526 s on 16 vCPUs (Intel Xeon).", "r²SCAN single point in our DFT code (213 atoms): 1,067 s on 16 vCPUs (Intel Xeon)."]}